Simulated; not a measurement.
{"formula": "MgTi2O4", "space_group": "Imma", "property": "Bader charges", "method": {"name": "r²SCAN+U (U = 1.4 eV on Ti), with Bader's analysis of the density", "program": "our DFT code", "known_error": "In our tests on over 100 crystals, our DFT code's and VASP's mean charges of an element differed by 0.01 e in the median, and by about 0.3 e at most, in perchlorates, where our DFT code's match a calculation with all the electrons."}, "notes": ["A Bader charge is not an oxidation state: in a salt it's usually smaller, and in an alloy it also counts how the atoms share the space.", "Our own script averages the atoms' charges, and gives any maximum of the density on a bond between two like atoms of a non-metal or metalloid to those atoms.", "The remaining notes are on the crystal's structure and ground state.", "r²SCAN+U can choose the wrong magnetic order, or give one to a crystal that really has none.", "A U can give moments to a compound with one d electron that really has none, as it does the metal SrVO₃, and VO₂, whose ions really pair."], "structure": {"cell": {"a": 5.938, "b": 6.004, "c": 8.706}, "sites": [["Mg", "4a", 0, 0, 0], ["Ti", "4c", 0.25, 0.25, 0.25], ["Ti", "4e", 0, 0.25, 0.6215], ["O", "8h", 0, 0.0031, 0.2389], ["O", "8i", 0.2435, 0.25, 0.0207]], "relaxed_in": "r²SCAN+U (U = 1.4 eV on Ti)", "starting_structure": "a calculated one from the Materials Project"}, "values": {"mean_charges_e": {"Mg": 1.76, "Ti": 2.02, "O": -1.45}, "mean_basin_volumes_Å3": {"Mg": 4.5, "Ti": 8.9, "O": 13.8}}, "ground_state": {"method": "r²SCAN+U", "program": "our DFT code", "energy_above_hull_meV_per_atom": 60, "magnetic_order": "antiferromagnetic"}, "notes_on_the_results": {"notes": ["The remaining notes are on the crystal's structure and ground state.", "The crystal lies 60 meV per atom above another structure of this formula, one from the Materials Project in space group P4_1."]}, "run_times": {"this_property": ["Our DFT code, r²SCAN+U single point with Bader charges (14 atoms, 245 k-points, spin-polarised): 43 s on 16 vCPUs (AMD EPYC)."]}}